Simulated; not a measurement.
{"formula": "CaCrO4", "space_group": "I4_1/amd", "property": "elastic stiffness", "method": {"name": "r²SCAN, from the stresses under strains of about 1% with the atoms relaxed, at 0 K", "program": "dft", "known_error": "In our tests of r²SCAN on semiconductors and insulators without moments, the bulk modulus was typically 6% from the measured one (167 crystals), and the shear modulus 4%, mostly too high (57)."}, "notes": ["The constants are the independent ones, in Voigt's notation, with x along a and y in the plane of a and b.", "The first three moduli are a polycrystal's, as Hill's means of Reuss's and Voigt's bounds, and they give the sound speeds and the Debye temperature. The hydrostatic bulk modulus is a single crystal's, in the limit of zero pressure. The minimum conductivity is Cahill's estimate of what vibrations alone would carry in the same solid fully disordered, at high temperature, and isn't the crystal's.", "An elastically stable crystal can still have unstable vibrations.", "The remaining notes are on the crystal's structure and ground state.", "In a chromate or an alkali metal's vanadate, the gap in r²SCAN can be too wide, as four were by 15 to 23% in our tests."], "caution": "Some of these results are doubtful; see the notes after them.", "values": {"bulk_modulus_GPa": 79.6, "shear_modulus_GPa": 31.2, "young_modulus_GPa": 82.8, "poisson_ratio": 0.33, "elastically_stable": true, "elastic_constants_GPa": {"C11": 150, "C12": 22.6, "C13": 47.9, "C33": 193, "C44": 35.2, "C66": 7.3}, "density_g_per_cm3": 3.17, "hydrostatic_bulk_modulus_GPa": 78.2, "bulk_modulus_bounds_GPa": [78.2, 81.0], "shear_modulus_bounds_GPa": [22.0, 40.5], "universal_anisotropy_index": 4.2, "bulk_over_shear_modulus": 2.55, "young_moduli_along_x_y_z_GPa": [137, 137, 167], "linear_compressibilities_along_x_y_z_per_TPa": [5.07, 5.07, 2.66], "longitudinal_sound_speed_km_per_s": 6.18, "transverse_sound_speed_km_per_s": 3.14, "mean_sound_speed_km_per_s": 3.52, "debye_temperature_K": 438, "minimum_lattice_thermal_conductivity_W_per_m_K": 1.2}, "measured": ["The measured bulk modulus is 103.7 GPa, at room temperature, by x-ray diffraction under pressure, on a powder (Long et al., Journal of Physics: Condensed Matter, 2006).", "Crystals usually soften as they warm, so a modulus that is measured at room temperature tends to lie below the true one at 0 K.", "Measured: density 3.22 g/cm³ (293 K).", "Measured: density 3.12 g/cm³."], "structure": {"origin_choice": 2, "cell": {"a": 7.23, "c": 6.254}, "sites": [["Ca", "4a", 0, 0.75, 0.125], ["Cr", "4b", 0, 0.25, 0.375], ["O", "16h", 0, 0.0702, 0.2154]], "relaxed_in": "r²SCAN", "starting_structure": "a measured one from the Crystallography Open Database"}, "ground_state": {"method": "r²SCAN", "program": "dft", "energy_above_hull_meV_per_atom": 0, "magnetic_order": "none"}, "notes_on_the_results": {"notes": ["The crystal is so anisotropic that its polycrystal's shear modulus, and what follows from that, is only a rough guide."]}, "run_times": {"this_property": ["r²SCAN relaxation in a fixed cell for the elastic constants, 4 runs (12 atoms, 5×5×5 k-mesh): from 8 s (4 steps) to 30 s (7 steps) on 16 vCPUs, summing to 70 s."]}}